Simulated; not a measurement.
{"formula": "InBr2Cl", "space_group": "Cm", "property": "relaxed structure and formation energy", "method": {"name": "r²SCAN+rVV10", "program": "dft", "known_error": "On layered crystals in our tests, it missed measured formation enthalpies by 0.08 eV per atom and volumes by 1.9% on average. Its competing phases and elements may have used any of our builds. Put on one zero, their energies agreed within 0.13 meV per atom in nine of ten, but about one magnetic run in fifty ended in another state."}, "notes": ["A learned potential took the relaxation's first steps, and DFT finished it. No distortion of lower symmetry was looked for, except any that an order of spins or orbitals brings, so the crystal may be unstable against one.", "The hull is built from a list of measured and predicted phases of these elements, in the same method. Most of those were relaxed by a learned potential and then loosely by DFT, which in a few left the potential's cell as it was.", "A label such as Br1 counts that element's sites, in the structure's order.", "The formation energy is relative to fcc In, solid Br₂ and Cl₂ molecules.", "The gap of a halide in r²SCAN+rVV10 is typically 25 to 35% too narrow, by our tests."], "values": {"formation_energy_eV_per_atom": -1.155, "energy_above_hull_meV_per_atom": 3, "cohesive_energy_eV_per_atom": 2.89, "band_gap_eV": 3.25, "gap_is_direct": true, "least_direct_gap_eV": 3.25, "density_g_per_cm3": 4.36, "volume_Å3_per_atom": 29.51, "magnetic_order": "none", "dimensions_of_bonding": 2, "is_polar": true, "nearest_neighbours_Å": {"In–Cl": 2.55, "In–Br": 2.67}, "neighbours": {"In": "2 Cl at 2.55 and 2.56 Å and 4 Br (1 at 2.67 and 3 at 2.68 Å) [InCl₂Br₄ octahedron, angles 86 to 93°]", "Br1": "2 In at 2.68 Å (92° apart)", "Br2": "2 In at 2.68 Å (92° apart)", "Br3": "2 In at 2.67 and 2.68 Å (91° apart)", "Cl": "2 In at 2.55 and 2.56 Å (97° apart)"}, "shortest_distances_of_other_pairs_Å": {"In–In": 3.81}, "lowest_mixture_of_other_formulas": [{"formula": "InBr3", "space_group": "C2/m", "share_of_atoms": 0.667, "formation_energy_eV_per_atom": -1.007, "structure_is_from": "the Materials Project"}, {"formula": "InCl3", "space_group": "C2/m", "share_of_atoms": 0.333, "formation_energy_eV_per_atom": -1.461, "structure_is_by_analogy": true}], "energy_above_that_mixture_meV_per_atom": 3}, "structure": {"cell": {"a": 6.583, "b": 11.584, "c": 6.551, "beta": 109.05}, "sites": [["In", "4b", 0, 0.1668, 0], ["Br", "2a", 0.23, 0, 0.255], ["Br", "2a", 0.7609, 0, 0.7503], ["Br", "4b", 0.2525, 0.1705, 0.7513], ["Cl", "4b", 0.2577, 0.3175, 0.2326]], "relaxed_in": "r²SCAN+rVV10", "before_relaxation": {"source": "a calculated one from the Alexandria database", "space_group": "Cm", "cell": {"a": 6.73, "b": 11.882, "c": 7.185, "beta": 108.08}, "sites": [["In", "4b", 0, 0.1667, 0], ["Br", "2a", 0.2129, 0, 0.2358], ["Br", "2a", 0.7704, 0, 0.7714], ["Br", "4b", 0.2526, 0.1745, 0.7693], ["Cl", "4b", 0.2568, 0.3124, 0.2131]]}}, "notes_on_the_results": {"notes": ["Through its 4 Br and 2 Cl, In shares edges with 3 In.", "The strongest bonds, judged by their lengths, form layers, and the shortest contact between those is Br–Br at 3.77 Å.", "Another structure of this formula, one from OQMD in space group C2, is level with the crystal, and has nearly the same volume.", "No moments survive from a start with parallel spins.", "The band gap is direct, at Γ. The valence bands are as high at the zone-boundary point k = (0, 0, 0.5), to within 0.01 eV. Here k is in the reciprocal axes of the conventional cell."]}, "run_times": {"relaxation_and_ground_state": ["The learned potential PET-MAD, first guess at the structure, which DFT may not use (8 atoms): 16 s on 4 vCPUs (AMD EPYC).", "r²SCAN+rVV10 single point (8 atoms, 36 k-points, spin-polarised): 16 s on 4 vCPUs (Intel Xeon).", "r²SCAN+rVV10 relaxation (8 atoms, 36 k-points, 7 steps): 22 s on 4 vCPUs (Intel Xeon).", "r²SCAN+rVV10 relaxation (8 atoms, 192 k-points, 5 steps): 17 s on 16 vCPUs (Intel Xeon).", "r²SCAN+rVV10 single point with band energies (8 atoms, 36 k-points, bands at 97 k-points): 14 s on 16 vCPUs (Intel Xeon).", "r²SCAN+rVV10 single point with band energies (8 atoms, 36 k-points, bands at 22 k-points): 19 s on 4 vCPUs (Intel Xeon).", "Together these used 13 vCPU-minutes."]}}